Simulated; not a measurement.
{"formula": "Sc12RuAl3", "space_group": "P4/mmm", "property": "relaxed structure and formation energy", "method": {"name": "r²SCAN", "program": "dft", "known_error": "On alloys and other crystals with few anions or none in our tests, it missed measured formation enthalpies by 0.05 eV per atom and volumes by 1.5% on average. Its competing phases and elements may have used any of our builds. Put on one zero, their energies agreed within 0.13 meV per atom in nine of ten, but about one magnetic run in fifty ended in another state."}, "notes": ["A learned potential took the relaxation's first steps, and DFT finished it. No distortion of lower symmetry was looked for, except any that an order of spins or orbitals brings, so the crystal may be unstable against one.", "The hull is built from a list of measured and predicted phases of these elements, in the same method. Most of those were relaxed by a learned potential and then loosely by DFT, which in a few left the potential's cell as it was.", "In our tests the cohesive energies of 22 transition metals missed by 0.4 eV per atom on average, and a compound carries its elements' errors in proportion.", "The states at the Fermi level are averaged over about 0.1 eV.", "A label such as Sc1 counts that element's sites, in the structure's order.", "The formation energy is relative to hcp Sc (ferromagnetic in r²SCAN, unlike the real metal; the moments lower that metal by about 40 meV per Sc atom), hcp Ru and fcc Al.", "Our list of phases has no other structure of this formula, so none was compared.", "r²SCAN can give a metal moments that are too large, or that the real one lacks, and can choose the wrong order."], "values": {"formation_energy_eV_per_atom": -0.22, "energy_above_hull_meV_per_atom": 98, "cohesive_energy_eV_per_atom": 4.31, "band_gap_eV": 0.0, "states_at_fermi_level_per_eV_per_atom": 0.77, "unenhanced_sommerfeld_coefficient_mJ_per_K2_per_mol_of_atoms": 1.81, "density_g_per_cm3": 3.5, "volume_Å3_per_atom": 21.4, "magnetic_order": "ferrimagnetic", "kind_of_order_is_decided_in_this_method": true, "net_moment_μB_per_formula_unit": 0.28, "dimensions_of_bonding": 3, "is_polar": false, "nearest_neighbours_Å": {"Sc–Ru": 2.93, "Sc–Sc": 2.93, "Sc–Al": 3.1}, "neighbours": {"Sc1": "8 Sc at 2.93 Å and 4 Ru at 3.17 Å [cuboctahedron]", "Sc2 and Sc3": "8 Sc at 3.11 to 3.19 Å and 4 Al at 3.17 Å [cuboctahedron]", "Sc4": "8 Sc (2 at 2.93, 4 at 3.17 and 2 at 3.19 Å), 2 Ru at 2.93 Å and 2 Al at 3.20 Å [cuboctahedron]", "Sc5": "4 Al (2 at 3.10 and 2 at 3.16 Å) and 8 Sc (2 at 3.11, 2 at 3.16 and 4 at 3.17 Å) [cuboctahedron]", "Ru": "12 Sc (8 at 2.93 and 4 at 3.17 Å) [cuboctahedron]", "Al1 and Al2": "12 Sc at 3.10 to 3.20 Å [cuboctahedron]"}, "lowest_mixture_of_other_formulas": [{"formula": "Sc3Al", "space_group": "P6_3/mmc", "share_of_atoms": 0.75, "formation_energy_eV_per_atom": -0.295, "structure_is_from": "the Materials Project"}, {"formula": "Sc11Ru4", "space_group": "Fm-3m", "share_of_atoms": 0.234, "formation_energy_eV_per_atom": -0.411, "structure_is_from": "the Materials Project"}, {"formula": "Sc", "share_of_atoms": 0.016}], "energy_above_that_mixture_meV_per_atom": 98}, "structure": {"cell": {"a": 4.478, "c": 17.079}, "sites": [["Sc", "1a", 0, 0, 0], ["Sc", "1b", 0, 0, 0.5], ["Sc", "2g", 0, 0, 0.2433], ["Sc", "4i", 0, 0.5, 0.1106], ["Sc", "4i", 0, 0.5, 0.3698], ["Ru", "1c", 0.5, 0.5, 0], ["Al", "1d", 0.5, 0.5, 0.5], ["Al", "2h", 0.5, 0.5, 0.2445]], "relaxed_in": "r²SCAN", "before_relaxation": {"source": "a calculated one from the Alexandria database", "space_group": "P4/mmm", "cell": {"a": 4.433, "c": 17.285}, "sites": [["Sc", "1a", 0, 0, 0], ["Sc", "1b", 0, 0, 0.5], ["Sc", "2g", 0, 0, 0.2436], ["Sc", "4i", 0, 0.5, 0.1122], ["Sc", "4i", 0, 0.5, 0.3723], ["Ru", "1c", 0.5, 0.5, 0], ["Al", "1d", 0.5, 0.5, 0.5], ["Al", "2h", 0.5, 0.5, 0.2464]]}}, "run_times": {"relaxation_and_ground_state": ["The learned potential PET-MAD, first guess at the structure, which DFT may not use (16 atoms): 13 s on 4 vCPUs (AMD EPYC).", "r²SCAN single point, 24 runs (16 atoms): from 20 s (98 k-points, light settings) to 2.6 min (98 k-points, spin-polarised, light settings) on 4 vCPUs (Intel Xeon), summing to 35 min.", "r²SCAN single point, 25 runs (spin-polarised): from 11 s to 87 s (both of those: 16 atoms, 98 k-points, light settings) on 16 vCPUs, summing to 19 min.", "r²SCAN relaxation, 2 runs (16 atoms, 144 k-points, spin-polarised, 5 steps): 36 to 57 s each on 16 vCPUs (Intel Xeon).", "r²SCAN single point, 7 runs (32 atoms, 50 k-points, spin-polarised, light settings): 2.3 to 18 min each on 16 vCPUs, summing to 59 min.", "r²SCAN single point with band energies (16 atoms, 256 k-points, bands at 100 k-points, spin-polarised): 38 s on 16 vCPUs (AMD EPYC).", "Together these used 24 vCPU-hours."]}}